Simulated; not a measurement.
{"property": "adsorption energy", "adsorbate": "Zr(NEtMe)4", "adsorbate_name": "tetrakis(ethylmethylamido)zirconium", "adsorbate_formula": "C12H32N4Zr", "surface": "Ru(0001), with a quarter layer of O in hcp hollows (2×2)", "series": ["Adsorption of compounds of Zr on Ru(0001), with a quarter layer of O in hcp hollows (2×2), changing the ligands", "Adsorption of Zr(NEtMe)4 on metals with adsorbed O, changing the metal, with its usual cover of O", "Adsorption of Zr(NEtMe)4 on the metals, nitrides and oxides that meet in selective deposition, changing the surface", "Adsorption of Zr(NEtMe)4 on Ru(0001), changing how the surface is ended"], "definition": "The energy of the slab with one adsorbate, less those of the relaxed clean slab and the free adsorbate, so that a negative one means binding. It has no zero-point, thermal or spin–orbit term.", "method": "Plane-wave PAW DFT, with a dipole correction and Gaussian smearing of 0.2 eV, extrapolated to none. r²SCAN+rVV10 relaxed the slabs at a cutoff of 570 eV with a shifted 2×2 mesh, and their energies are single points with a shifted 3×3 mesh. rev-vdW-DF2 and vdW-DF2 each relaxed the lowest structure and its references again, with no search of its own (so a looser form may be lower in it) and with the slab scaled to its own lattice, at 510 eV (570 for vdW-DF2). The free adsorbate is in a box, at Γ with 0.01 eV of smearing, relaxed from a conformer that the learned potential OrbMol chose. The DFT code's cutoffs are the middle of a smooth edge, and its single points have its search for lower electronic states. The slab's runs have no spin.", "slab": "The slab was cut from the bulk crystal, with 4 atomic layers. The lowest 2 are held at the bulk's places. Its pattern was then repeated in a wider cell. Its cell has 112 Ru and 7 O, and one adsorbate on one side, which is 0.57 per nm².", "search": "The learned potential PET-MAD with D3 and another learned potential proposed poses from 240 starts and 48 further moves. DFT took a few steps in 10 trials, and went on to relax 4. The search was for the whole molecule, and didn't look for its reactions, whose products may lie much lower. Starts were put in contact, so a barrier may lie between the gas and a structure here.", "known_errors": "This sort of face wasn't checked against measurements. On others r²SCAN+rVV10 mostly bound small adsorbates too strongly, with mean errors of 23% for atoms, radicals and CO on bare metals, 31% for other molecules there and 41% on bare conducting compounds. Against the RPA on its own structures, on Cu, Ru, Mo and TiN, r²SCAN+rVV10 bound molecules more strongly by 0.42 eV on average (44%, in 38 cases), and atoms and radicals by 0.45 eV (12%, in 17). rev-vdW-DF2 did so by 21% and 13%. In 70 random cases, two searches that were at least as thorough as this one differed by over 0.05 eV in five (by up to 1.2 eV, or about 50%), and in a sixth only one of them found a minimum with the molecule whole. So a lower structure is missed in a few per cent or more. In 25 cases, 1.3 to 2 times the area moved the energy by 0.02 eV on average (1%), and 0.19 at most. On ten metallic faces two more held layers moved CO's and O's energies by 0.06 eV on average (2%), and by 0.13 at most.", "adsorption_energy_eV": {"r²SCAN+rVV10": -3.01, "rev-vdW-DF2": -2.34, "vdW-DF2": -1.54}, "agreement": "The 3 functionals agree on the sign. They span 1.47 eV, or 49% of r²SCAN+rVV10's value.", "log10_of_the_desorption_rate_per_s": {"about": "Only an estimate, which takes the binding energy for the barrier. Its prefactor of 1e16 per second is assumed, and could be off by two or three powers of ten. Each 0.1 eV of error in the energy is about another, and r²SCAN+rVV10 mostly binds too strongly, so the true rate is probably higher, and may lie outside the range. A reaction may come first.", "150 °C": {"r²SCAN+rVV10": -20, "range_over_the_functionals": [-20, -2]}, "300 °C": {"r²SCAN+rVV10": -10, "range_over_the_functionals": [-10, 2]}}, "in_r²SCAN+rVV10": {"geometry": {"about": "A bond here is a distance within 0.4 Å of the sum of two covalent radii, or 0.3 Å with H.", "binding": "Its Zr is bonded to 1 O of the surface; 2 of its N are each bonded to 1 Ru of the surface; 1 of its H is bonded to 1 Ru of the surface; 1 of its C is bonded to 1 Ru of the surface.", "bonds_to_the_surface": {"adsorbate Zr (which had bonds to 4 N) to surface O (which had bonds to 3 Ru)": {"ang": [2.12], "bond_index_ICOBI": [0.51]}, "adsorbate N (which had bonds to 2 C and 1 Zr) to surface Ru (which had 1 O among its neighbours)": {"ang": [2.23, 2.31], "bond_index_ICOBI": [0.4, 0.34]}, "adsorbate H (which had bonds to 1 C) to surface Ru": {"ang": [2.04], "bond_index_ICOBI": [0.06]}, "adsorbate C (which had bonds to 3 H and 1 N) to surface Ru": {"ang": [2.61], "bond_index_ICOBI": [0.07]}}, "height_of_its_lowest_N_over_the_outermost_O_ang": 1.24, "its_most_changed_bonds_free_and_adsorbed_ang": {"Zr–N": [[2.076, 2.284], [2.072, 2.268], [2.054, 2.036], [2.063, 2.054]], "C–N": [[1.449, 1.49], [1.45, 1.477], [1.449, 1.471], [1.449, 1.458]], "C–H": [[1.101, 1.136], [1.101, 1.115], [1.095, 1.107], [1.103, 1.093]]}, "largest_move_in_the_slab_but_for_H_ang": {"Ru": 0.27}, "shortest_distance_to_its_periodic_images_ang": 5.85}, "parts_of_the_energy_eV": {"straining_the_slab": 0.79, "straining_the_adsorbate": 1.91, "between_its_periodic_images_without_the_slab": -0.01, "joining_the_two_in_those_shapes": -5.7}, "rVV10's_term_within_the_whole_eV": -1.62, "bader_charges_e": {"net_on_the_adsorbate's_atoms": 0.41, "at_its_closest_bonds_before_and_after": {"adsorbate Zr (which had bonds to 4 N)": [2.37, 2.4], "surface O (which had bonds to 3 Ru)": [-0.93, -1.11], "adsorbate N (which had bonds to 2 C and 1 Zr)": [-1.26, -1.13], "surface Ru (which had 1 O among its neighbours)": [0.24, 0.34]}}, "dipole_of_the_free_adsorbate_debye": 0.41, "work_function_clean_and_covered_eV": [5.29, 3.75], "d_band_centre_of_the_clean_site_from_the_fermi_level_eV": {"Ru": -1.8}, "other_relaxed_structures": [{"binding": "Its Zr is bonded to 1 O of the surface; 2 of its N are each bonded to 1 Ru of the surface; 2 of its H are each bonded to 1 Ru of the surface.", "closest_bonds": ["adsorbate Zr (which had bonds to 4 N) to surface O (which had bonds to 3 Ru), 2.13 Å", "adsorbate N (which had bonds to 2 C and 1 Zr) to surface Ru (which had 1 O among its neighbours), 2.25 Å"], "energy_from_the_same_zero_eV": -2.94}, {"binding": "Its Zr is bonded to 1 O of the surface; 3 of its H are each bonded to 1 Ru of the surface.", "closest_bonds": ["adsorbate Zr (which had bonds to 4 N) to surface O (which had bonds to 3 Ru), 2.32 Å", "adsorbate H (which had bonds to 1 C) to surface Ru, 1.88 Å"], "energy_from_the_same_zero_eV": -2.82}], "structure": {"about": "In Å, from the slab's nearest atom, with z along the outward normal.", "cell_ang": [[14.271, 0.0, 0.0], [-7.136, 12.359, 0.0], [0.0, 0.0, 31.0]], "adsorbate": ["Zr 3.52 0.03 3.20", "C 1.76 -0.50 6.94", "C 2.95 -1.02 6.14", "N 2.71 -1.10 4.71", "C 1.83 -2.21 4.36", "H 1.48 0.50 6.61", "H 0.89 -1.15 6.82", "H 2.00 -0.46 8.01", "H 3.23 -2.02 6.51", "H 3.82 -0.38 6.33", "H 1.79 -2.37 3.28", "H 2.19 -3.14 4.81", "H 0.80 -2.05 4.70", "C 7.08 2.36 4.00", "C 5.75 2.31 3.26", "N 4.72 1.52 3.90", "C 4.35 2.01 5.22", "H 7.48 1.35 4.17", "H 6.98 2.86 4.97", "H 7.81 2.92 3.41", "H 5.39 3.34 3.09", "H 5.92 1.89 2.26", "H 5.10 1.77 5.99", "H 3.39 1.59 5.54", "H 4.22 3.10 5.21", "C 6.46 -1.48 4.58", "C 6.42 -1.31 3.07", "N 5.08 -1.48 2.48", "C 4.63 -2.87 2.68", "H 6.16 -2.48 4.89", "H 5.82 -0.75 5.08", "H 7.48 -1.31 4.93", "H 6.78 -0.31 2.80", "H 7.12 -2.03 2.62", "H 4.30 -3.05 3.72", "H 5.41 -3.59 2.45", "H 3.71 -3.08 2.09", "C 2.11 3.54 3.26", "C 1.26 2.30 3.34", "N 1.66 1.13 2.51", "C 0.53 0.21 2.55", "H 1.85 4.14 2.39", "H 3.18 3.31 3.20", "H 1.94 4.16 4.14", "H 0.22 2.56 3.10", "H 1.23 1.93 4.38", "H -0.35 0.57 1.92", "H 0.07 0.15 3.54", "H 0.79 -0.81 2.26"], "nearest_atoms_of_the_slab": ["Ru 0.00 0.00 0.00", "O 2.97 -0.72 1.29", "Ru 4.09 -3.53 0.00", "O 7.17 -4.15 1.22", "Ru 4.78 -0.96 0.32", "O -1.04 2.95 1.23", "Ru 2.44 1.04 0.34", "Ru 5.08 1.73 0.03", "O 8.17 1.17 1.23", "O 4.11 4.71 1.22", "Ru 3.01 3.49 0.07", "Ru 6.67 -2.60 0.04", "Ru 1.97 -1.88 0.03", "Ru 7.12 -0.07 0.06", "Ru -2.11 1.70 0.08", "Ru 1.02 5.31 -0.03", "Ru 7.62 2.72 0.08", "Ru 0.56 2.68 0.05", "Ru 6.07 -5.38 0.08", "Ru -0.42 -2.68 0.08", "Ru -2.58 -0.81 0.09", "Ru 5.71 4.38 0.08", "Ru 1.50 -4.35 0.09", "O -2.02 -2.36 1.23", "Ru 9.20 -1.78 -0.03", "O 2.04 -5.89 1.23", "Ru 3.56 6.26 0.09", "Ru 3.66 -6.20 0.09"]}}, "as_the_other_functionals_relaxed_it": {"rev-vdW-DF2": {"lattice_longer_by_percent": 0.5, "bond_from_its_Zr_to_O_ang": 2.13}, "vdW-DF2": {"lattice_longer_by_percent": 3.6, "binding": "Its Zr is bonded to 1 O of the surface; 1 of its N is bonded to 1 Ru of the surface.", "bond_from_its_Zr_to_O_ang": 2.16}}, "orbital_levels_from_the_vacuum_eV": {"about": "An empty level within 1.2 eV of the vacuum is left out.", "r²SCAN+rVV10": {"free_adsorbate": {"highest_filled": -4.65}}}, "runs_below": "They are those on the slab with its adsorbate, and any that ran out of memory. The references' had like inputs, and are left out with their warnings. The first steps were stopped after six on purpose, which the DFT code can call a failure.", "run_times": ["relaxations with a learned potential, and not DFT (168 atoms): 48 s on one shared H100.", "search for poses with the learned potential PET-MAD-S 1.6.0 and D3 (168 atoms): 2,644 s on 16 vCPUs (Intel Xeon).", "r²SCAN+rVV10 first steps from several poses in the DFT code, 3 runs (168 atoms): 854 to 3,943 s each on 16 vCPUs (AMD EPYC, Intel Xeon).", "r²SCAN+rVV10 relaxation, 4 runs (168 atoms): 575 to 2,736 s each on 16 vCPUs (AMD EPYC, Intel Xeon).", "r²SCAN+rVV10 single point, 3 runs (168 atoms): 387 to 1,461 s each on 32 vCPUs (AMD EPYC, Intel Xeon).", "rev-vdW-DF2 relaxation (168 atoms): 999 s on 16 vCPUs (Intel Xeon).", "rev-vdW-DF2 single point (168 atoms): 182 s on 32 vCPUs (Intel Xeon).", "vdW-DF2 relaxation (168 atoms): 935 s on 16 vCPUs (AMD EPYC).", "vdW-DF2 single point (168 atoms): 187 s on 32 vCPUs (Intel Xeon)."]}